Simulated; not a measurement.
{"series": "on several surfaces: GaMe₃ dissociates at its bond to Me", "what_changes": "the surface", "about": "These values are gathered from the members' own records, and the series may have further members that aren't given here. A pair of members is compared in the methods that have both. The methods disagree on it if two put it in opposite orders, each by more than any stated margin, and it's otherwise too close to tell if one is within that margin. Signs are counted likewise. A percentage is null where the mean size is within the margin. Agreement between methods doesn't show that they're right.", "quantities": [{"quantity": "the barrier from the lowest earlier minimum on the surface to the saddle, in eV", "methods_and_checks": [{"for": ["bare Al(111)", "bare Ir(111)", "bare Mo(110)", "bare Pt(111)", "bare Rh(111)", "bare Ru(0001)", "bare Ta(110)", "bare TiN(100)", "bare W(110)", "bare cubic TaN(100), distorted"], "about": "Plane-wave PAW DFT on slabs in the DFT code, with no zero-point terms. A learned potential proposed the structures, r²SCAN+rVV10 converged them, and any other method is a single point on those. This sort of step missed our check against measurements. Against 10 barriers from the gas to the dissociation of H₂, CH₄ and NH₃ on elemental metals, derived from experiments, r²SCAN+rVV10 was off by 0.34 eV on average (55% of their mean size), and too low in 9. Of 24 differences over 0.3 eV between those cases, r²SCAN+rVV10 had the right sign in 24, and was off by 0.26 eV (35%) on average. Most of the references are for a rigid face, where ours relaxes. That of H₂ on Ru is on the way in from the gas, where ours is a later saddle. No precursor was checked. RPBE has no dispersion term, so can put a state that dispersion binds, as it does a large adsorbed molecule, far too high. The methods' agreement is therefore also counted without it."}, {"for": ["bare Co(0001)"], "about": "Plane-wave PAW DFT on slabs in the DFT code, with no zero-point terms. A learned potential proposed the structures, r²SCAN+rVV10 converged them, and any other method is a single point on those. This sort of step missed our check against measurements. Against 10 barriers from the gas to the dissociation of H₂, CH₄ and NH₃ on elemental metals, derived from experiments, r²SCAN+rVV10 was off by 0.34 eV on average (55% of their mean size), and too low in 9. Of 24 differences over 0.3 eV between those cases, r²SCAN+rVV10 had the right sign in 24, and was off by 0.26 eV (35%) on average. Most of the references are for a rigid face, where ours relaxes. That of H₂ on Ru is on the way in from the gas, where ours is a later saddle. No precursor was checked. The methods' agreement is therefore also counted without them."}, {"for": ["bare Ge(100), with buckled dimers (p(2×2))", "bare wurtzite ZnO(10-10)"], "about": "Plane-wave PAW DFT on slabs in the DFT code, with no zero-point terms. A learned potential proposed the structures, r²SCAN+rVV10 converged them, and any other method is a single point on those. This sort of step missed our check against measurements. Against 2 measured activation energies of water's and methanol's sticking on Si(001), with zero-point terms added, r²SCAN+rVV10 was off by 0.45 eV on average (123% of their mean size), and too low in each. On the same structures the error was 0.27 eV (74%) in HSE06-D3(BJ), 0.33 eV (92%) in rev-vdW-DF2, 0.15 eV (40%) in RPBE. An apparent activation energy of sticking is only a rough measure of the saddle's energy from the gas. No precursor was checked. RPBE has no dispersion term, so can put a state that dispersion binds, as it does a large adsorbed molecule, far too high. The methods' agreement is therefore also counted without it."}], "members": [{"member": "bare Al(111)", "r²SCAN+rVV10": 0.07, "rev-vdW-DF2": 0.05, "RPBE": 0.08}, {"member": "bare Co(0001)", "note": "A path with no barrier was found."}, {"member": "bare Ge(100), with buckled dimers (p(2×2))", "note": "A path with no barrier was found."}, {"member": "bare Ir(111)", "note": "A path with no barrier was found."}, {"member": "bare Mo(110)", "r²SCAN+rVV10": 0.11, "rev-vdW-DF2": 0.09, "RPBE": 0.07}, {"member": "bare Pt(111)", "note": "A path with no barrier was found."}, {"member": "bare Rh(111)", "note": "A path with no barrier was found."}, {"member": "bare Ru(0001)", "note": "A path with no barrier was found."}, {"member": "bare Ta(110)", "r²SCAN+rVV10": 0.08, "rev-vdW-DF2": 0.09, "RPBE": 0.12}, {"member": "bare TiN(100)", "note": "Its own record lists a doubt. Its saddle is very loose, or another motion's. The program warned of one of its states in rev-vdW-DF2 and RPBE.", "r²SCAN+rVV10": 1.38, "rev-vdW-DF2": 1.29, "RPBE": 1.28}, {"member": "bare W(110)", "note": "A path with no barrier was found."}, {"member": "bare cubic TaN(100), distorted", "note": "Its value was withheld."}, {"member": "bare wurtzite ZnO(10-10)", "note": "Its own record lists a doubt.", "r²SCAN+rVV10": 0.49, "HSE06-D3(BJ)": 0.6, "rev-vdW-DF2": 0.47, "RPBE": 0.55}], "agreement": {"margin": 0.03, "all methods but RPBE": {"on_each_member's_sign": {"agree": 5, "disagree": 0}, "on_each_pair's_order": {"agree": 8, "disagree": 0, "too_close_to_tell": 2}}, "all methods": {"on_each_member's_sign": {"agree": 5, "disagree": 0}, "on_each_pair's_order": {"agree": 7, "disagree": 0, "too_close_to_tell": 3}}, "rev-vdW-DF2 against r²SCAN+rVV10": {"on_each_member's_sign": {"agree": 5, "disagree": 0}, "on_each_pair's_order": {"agree": 8, "disagree": 0, "too_close_to_tell": 2}, "mean_difference": -0.028, "mean_absolute_difference_as_percent_of_the_mean_size": 7.5, "mean_absolute_difference_in_changes_between_members_as_percent_of_their_mean_size": 6.6}, "RPBE against r²SCAN+rVV10": {"on_each_member's_sign": {"agree": 5, "disagree": 0}, "on_each_pair's_order": {"agree": 7, "disagree": 0, "too_close_to_tell": 3}, "mean_difference": -0.006, "mean_absolute_difference_as_percent_of_the_mean_size": 11.7, "mean_absolute_difference_in_changes_between_members_as_percent_of_their_mean_size": 13.2}}}, {"quantity": "the largest rise on the whole way from the reactants to the products, any desorption included, in eV", "methods_and_checks": [{"for": ["bare Al(111)", "bare Ir(111)", "bare Mo(110)", "bare Pt(111)", "bare Rh(111)", "bare Ru(0001)", "bare Ta(110)", "bare TiN(100)", "bare W(110)", "bare cubic TaN(100), distorted"], "about": "Plane-wave PAW DFT on slabs in the DFT code, with no zero-point terms. A learned potential proposed the structures, r²SCAN+rVV10 converged them, and any other method is a single point on those. This sort of step missed our check against measurements. Against 10 barriers from the gas to the dissociation of H₂, CH₄ and NH₃ on elemental metals, derived from experiments, r²SCAN+rVV10 was off by 0.34 eV on average (55% of their mean size), and too low in 9. Of 24 differences over 0.3 eV between those cases, r²SCAN+rVV10 had the right sign in 24, and was off by 0.26 eV (35%) on average. Most of the references are for a rigid face, where ours relaxes. That of H₂ on Ru is on the way in from the gas, where ours is a later saddle. No precursor was checked. RPBE has no dispersion term, so can put a state that dispersion binds, as it does a large adsorbed molecule, far too high. The methods' agreement is therefore also counted without it."}, {"for": ["bare Co(0001)"], "about": "Plane-wave PAW DFT on slabs in the DFT code, with no zero-point terms. A learned potential proposed the structures, r²SCAN+rVV10 converged them, and any other method is a single point on those. This sort of step missed our check against measurements. Against 10 barriers from the gas to the dissociation of H₂, CH₄ and NH₃ on elemental metals, derived from experiments, r²SCAN+rVV10 was off by 0.34 eV on average (55% of their mean size), and too low in 9. Of 24 differences over 0.3 eV between those cases, r²SCAN+rVV10 had the right sign in 24, and was off by 0.26 eV (35%) on average. Most of the references are for a rigid face, where ours relaxes. That of H₂ on Ru is on the way in from the gas, where ours is a later saddle. No precursor was checked. The methods' agreement is therefore also counted without them."}, {"for": ["bare Ge(100), with buckled dimers (p(2×2))", "bare wurtzite ZnO(10-10)"], "about": "Plane-wave PAW DFT on slabs in the DFT code, with no zero-point terms. A learned potential proposed the structures, r²SCAN+rVV10 converged them, and any other method is a single point on those. This sort of step missed our check against measurements. Against 2 measured activation energies of water's and methanol's sticking on Si(001), with zero-point terms added, r²SCAN+rVV10 was off by 0.45 eV on average (123% of their mean size), and too low in each. On the same structures the error was 0.27 eV (74%) in HSE06-D3(BJ), 0.33 eV (92%) in rev-vdW-DF2, 0.15 eV (40%) in RPBE. An apparent activation energy of sticking is only a rough measure of the saddle's energy from the gas. No precursor was checked. RPBE has no dispersion term, so can put a state that dispersion binds, as it does a large adsorbed molecule, far too high. The methods' agreement is therefore also counted without it."}], "members": [{"member": "bare Al(111)", "r²SCAN+rVV10": 0.07, "rev-vdW-DF2": 0.05, "RPBE": 0.41}, {"member": "bare Co(0001)", "note": "A path with no barrier was found. The rise from the adsorbed complex is unknown."}, {"member": "bare Ge(100), with buckled dimers (p(2×2))", "note": "A path with no barrier was found. The rise from the adsorbed complex is unknown."}, {"member": "bare Ir(111)", "note": "No saddle was found.", "r²SCAN+rVV10": 0.0}, {"member": "bare Mo(110)", "r²SCAN+rVV10": 0.11, "rev-vdW-DF2": 0.09, "RPBE": 0.07}, {"member": "bare Pt(111)", "note": "No saddle was found. Its own record lists a doubt.", "r²SCAN+rVV10": 0.0}, {"member": "bare Rh(111)", "note": "No saddle was found. Its own record lists a doubt.", "r²SCAN+rVV10": 0.0}, {"member": "bare Ru(0001)", "note": "No saddle was found. Its own record lists a doubt.", "r²SCAN+rVV10": 0.0}, {"member": "bare Ta(110)", "r²SCAN+rVV10": 0.08, "rev-vdW-DF2": 0.09, "RPBE": 0.12}, {"member": "bare TiN(100)", "note": "Its own record lists a doubt. Its saddle is very loose, or another motion's. The program warned of one of its states in rev-vdW-DF2 and RPBE.", "r²SCAN+rVV10": 1.38, "rev-vdW-DF2": 1.29, "RPBE": 1.4}, {"member": "bare W(110)", "note": "A path with no barrier was found. The rise from the adsorbed complex is unknown."}, {"member": "bare cubic TaN(100), distorted", "note": "Its value was withheld."}, {"member": "bare wurtzite ZnO(10-10)", "note": "Its own record lists a doubt.", "r²SCAN+rVV10": 0.49, "HSE06-D3(BJ)": 0.6, "rev-vdW-DF2": 0.47, "RPBE": 0.55}], "agreement": {"margin": 0.03, "all methods but RPBE": {"on_each_member's_sign": {"agree": 5, "disagree": 0}, "on_each_pair's_order": {"agree": 8, "disagree": 0, "too_close_to_tell": 2}}, "all methods": {"on_each_member's_sign": {"agree": 5, "disagree": 0}, "on_each_pair's_order": {"agree": 7, "disagree": 2, "too_close_to_tell": 1}}, "rev-vdW-DF2 against r²SCAN+rVV10": {"on_each_member's_sign": {"agree": 5, "disagree": 0}, "on_each_pair's_order": {"agree": 8, "disagree": 0, "too_close_to_tell": 2}, "mean_difference": -0.028, "mean_absolute_difference_as_percent_of_the_mean_size": 7.5, "mean_absolute_difference_in_changes_between_members_as_percent_of_their_mean_size": 6.6}, "RPBE against r²SCAN+rVV10": {"on_each_member's_sign": {"agree": 5, "disagree": 0}, "on_each_pair's_order": {"agree": 7, "disagree": 1, "too_close_to_tell": 2}, "mean_difference": 0.084, "mean_absolute_difference_as_percent_of_the_mean_size": 23.5, "mean_absolute_difference_in_changes_between_members_as_percent_of_their_mean_size": 26.4}}}, {"quantity": "the saddle's energy from the gas, in eV", "methods_and_checks": [{"for": ["bare Al(111)", "bare Ir(111)", "bare Mo(110)", "bare Pt(111)", "bare Rh(111)", "bare Ru(0001)", "bare Ta(110)", "bare TiN(100)", "bare W(110)", "bare cubic TaN(100), distorted"], "about": "Plane-wave PAW DFT on slabs in the DFT code, with no zero-point terms. A learned potential proposed the structures, r²SCAN+rVV10 converged them, and any other method is a single point on those. This sort of step missed our check against measurements. Against 10 barriers from the gas to the dissociation of H₂, CH₄ and NH₃ on elemental metals, derived from experiments, r²SCAN+rVV10 was off by 0.34 eV on average (55% of their mean size), and too low in 9. Of 24 differences over 0.3 eV between those cases, r²SCAN+rVV10 had the right sign in 24, and was off by 0.26 eV (35%) on average. Most of the references are for a rigid face, where ours relaxes. That of H₂ on Ru is on the way in from the gas, where ours is a later saddle. No precursor was checked. RPBE has no dispersion term, so can put a state that dispersion binds, as it does a large adsorbed molecule, far too high. The methods' agreement is therefore also counted without it."}, {"for": ["bare Co(0001)"], "about": "Plane-wave PAW DFT on slabs in the DFT code, with no zero-point terms. A learned potential proposed the structures, r²SCAN+rVV10 converged them, and any other method is a single point on those. This sort of step missed our check against measurements. Against 10 barriers from the gas to the dissociation of H₂, CH₄ and NH₃ on elemental metals, derived from experiments, r²SCAN+rVV10 was off by 0.34 eV on average (55% of their mean size), and too low in 9. Of 24 differences over 0.3 eV between those cases, r²SCAN+rVV10 had the right sign in 24, and was off by 0.26 eV (35%) on average. Most of the references are for a rigid face, where ours relaxes. That of H₂ on Ru is on the way in from the gas, where ours is a later saddle. No precursor was checked. The methods' agreement is therefore also counted without them."}, {"for": ["bare Ge(100), with buckled dimers (p(2×2))", "bare wurtzite ZnO(10-10)"], "about": "Plane-wave PAW DFT on slabs in the DFT code, with no zero-point terms. A learned potential proposed the structures, r²SCAN+rVV10 converged them, and any other method is a single point on those. This sort of step missed our check against measurements. Against 2 measured activation energies of water's and methanol's sticking on Si(001), with zero-point terms added, r²SCAN+rVV10 was off by 0.45 eV on average (123% of their mean size), and too low in each. On the same structures the error was 0.27 eV (74%) in HSE06-D3(BJ), 0.33 eV (92%) in rev-vdW-DF2, 0.15 eV (40%) in RPBE. An apparent activation energy of sticking is only a rough measure of the saddle's energy from the gas. No precursor was checked. RPBE has no dispersion term, so can put a state that dispersion binds, as it does a large adsorbed molecule, far too high. The methods' agreement is therefore also counted without it."}], "members": [{"member": "bare Al(111)", "r²SCAN+rVV10": -0.51, "rev-vdW-DF2": -0.51, "RPBE": 0.41}, {"member": "bare Co(0001)", "note": "A path with no barrier was found."}, {"member": "bare Ge(100), with buckled dimers (p(2×2))", "note": "A path with no barrier was found."}, {"member": "bare Ir(111)", "note": "A path with no barrier was found."}, {"member": "bare Mo(110)", "r²SCAN+rVV10": -1.88, "rev-vdW-DF2": -1.56, "RPBE": -0.2}, {"member": "bare Pt(111)", "note": "A path with no barrier was found."}, {"member": "bare Rh(111)", "note": "A path with no barrier was found."}, {"member": "bare Ru(0001)", "note": "A path with no barrier was found."}, {"member": "bare Ta(110)", "r²SCAN+rVV10": -2.07, "rev-vdW-DF2": -1.62, "RPBE": -0.51}, {"member": "bare TiN(100)", "note": "Its own record lists a doubt. Its saddle is very loose, or another motion's. The program warned of one of its states in rev-vdW-DF2 and RPBE.", "rev-vdW-DF2": 0.07, "RPBE": 1.4}, {"member": "bare W(110)", "note": "A path with no barrier was found."}, {"member": "bare cubic TaN(100), distorted", "note": "Its value was withheld."}, {"member": "bare wurtzite ZnO(10-10)", "note": "Its own record lists a doubt.", "r²SCAN+rVV10": -1.29, "HSE06-D3(BJ)": -1.22, "rev-vdW-DF2": -1.01, "RPBE": 0.06}]}, {"quantity": "the adsorption energy, in eV", "methods_and_checks": [{"for": ["bare Al(111)", "bare Mo(110)", "bare Ta(110)", "bare TiN(100)", "bare W(110)", "bare cubic TaN(100), distorted"], "about": "Plane-wave PAW DFT on slabs in the DFT code, with no zero-point terms. A learned potential proposed the structures, r²SCAN+rVV10 converged them, and any other method is a single point on those. This sort of step missed our check against measurements. Against 10 barriers from the gas to the dissociation of H₂, CH₄ and NH₃ on elemental metals, derived from experiments, r²SCAN+rVV10 was off by 0.34 eV on average (55% of their mean size), and too low in 9. Of 24 differences over 0.3 eV between those cases, r²SCAN+rVV10 had the right sign in 24, and was off by 0.26 eV (35%) on average. Most of the references are for a rigid face, where ours relaxes. That of H₂ on Ru is on the way in from the gas, where ours is a later saddle. No precursor was checked. RPBE has no dispersion term, so can put a state that dispersion binds, as it does a large adsorbed molecule, far too high. The methods' agreement is therefore also counted without it."}, {"for": ["bare Co(0001)"], "about": "Plane-wave PAW DFT on slabs in the DFT code, with no zero-point terms. A learned potential proposed the structures, r²SCAN+rVV10 converged them, and any other method is a single point on those. This sort of step missed our check against measurements. Against 10 barriers from the gas to the dissociation of H₂, CH₄ and NH₃ on elemental metals, derived from experiments, r²SCAN+rVV10 was off by 0.34 eV on average (55% of their mean size), and too low in 9. Of 24 differences over 0.3 eV between those cases, r²SCAN+rVV10 had the right sign in 24, and was off by 0.26 eV (35%) on average. Most of the references are for a rigid face, where ours relaxes. That of H₂ on Ru is on the way in from the gas, where ours is a later saddle. No precursor was checked. The methods' agreement is therefore also counted without them."}, {"for": ["bare Ge(100), with buckled dimers (p(2×2))", "bare wurtzite ZnO(10-10)"], "about": "Plane-wave PAW DFT on slabs in the DFT code, with no zero-point terms. A learned potential proposed the structures, r²SCAN+rVV10 converged them, and any other method is a single point on those. This sort of step missed our check against measurements. Against 2 measured activation energies of water's and methanol's sticking on Si(001), with zero-point terms added, r²SCAN+rVV10 was off by 0.45 eV on average (123% of their mean size), and too low in each. On the same structures the error was 0.27 eV (74%) in HSE06-D3(BJ), 0.33 eV (92%) in rev-vdW-DF2, 0.15 eV (40%) in RPBE. An apparent activation energy of sticking is only a rough measure of the saddle's energy from the gas. No precursor was checked. RPBE has no dispersion term, so can put a state that dispersion binds, as it does a large adsorbed molecule, far too high. The methods' agreement is therefore also counted without it."}], "members": [{"member": "bare Al(111)", "r²SCAN+rVV10": -0.58, "rev-vdW-DF2": -0.55, "RPBE": 0.33}, {"member": "bare Co(0001)", "r²SCAN+rVV10": -1.21, "rev-vdW-DF2": -0.93, "RPBE": 0.39}, {"member": "bare Ge(100), with buckled dimers (p(2×2))", "r²SCAN+rVV10": -0.53, "HSE06-D3(BJ)": -0.65, "rev-vdW-DF2": -0.42, "RPBE": 0.57}, {"member": "bare Mo(110)", "r²SCAN+rVV10": -1.99, "rev-vdW-DF2": -1.65, "RPBE": -0.27}, {"member": "bare Ta(110)", "r²SCAN+rVV10": -2.16, "rev-vdW-DF2": -1.71, "RPBE": -0.63}, {"member": "bare TiN(100)", "note": "Its own record lists a doubt. The program warned of one of its states in rev-vdW-DF2 and RPBE.", "r²SCAN+rVV10": -1.57, "rev-vdW-DF2": -1.21, "RPBE": 0.11}, {"member": "bare W(110)", "r²SCAN+rVV10": -2.04, "rev-vdW-DF2": -1.65, "RPBE": -0.36}, {"member": "bare cubic TaN(100), distorted", "note": "Its own record lists a doubt. ", "r²SCAN+rVV10": -1.79, "rev-vdW-DF2": -1.31, "RPBE": 0.23}, {"member": "bare wurtzite ZnO(10-10)", "note": "Its own record lists a doubt.", "r²SCAN+rVV10": -1.78, "HSE06-D3(BJ)": -1.81, "rev-vdW-DF2": -1.48, "RPBE": -0.48}], "agreement": {"margin": 0.03, "rev-vdW-DF2 against r²SCAN+rVV10": {"on_each_member's_sign": {"agree": 9, "disagree": 0}, "on_each_pair's_order": {"agree": 34, "disagree": 0, "too_close_to_tell": 2}, "mean_difference": 0.304, "mean_absolute_difference_as_percent_of_the_mean_size": 20.1, "mean_absolute_difference_in_changes_between_members_as_percent_of_their_mean_size": 24.4}, "HSE06-D3(BJ) against r²SCAN+rVV10": {"on_each_member's_sign": {"agree": 2, "disagree": 0}, "on_each_pair's_order": {"agree": 1, "disagree": 0}, "mean_difference": -0.075, "mean_absolute_difference_as_percent_of_the_mean_size": 6.5, "mean_absolute_difference_in_changes_between_members_as_percent_of_their_mean_size": 7.2}, "RPBE against r²SCAN+rVV10": {"on_each_member's_sign": {"agree": 4, "disagree": 5}, "on_each_pair's_order": {"agree": 31, "disagree": 4, "too_close_to_tell": 1}, "mean_difference": 1.5, "mean_absolute_difference_as_percent_of_the_mean_size": 99.2, "mean_absolute_difference_in_changes_between_members_as_percent_of_their_mean_size": 56.9}}}, {"quantity": "the reaction energy, in eV", "methods_and_checks": [{"for": ["bare Al(111)", "bare Ir(111)", "bare Mo(110)", "bare Pt(111)", "bare Rh(111)", "bare Ru(0001)", "bare Ta(110)", "bare TiN(100)", "bare W(110)", "bare cubic TaN(100), distorted"], "about": "Plane-wave PAW DFT on slabs in the DFT code, with no zero-point terms. A learned potential proposed the structures, r²SCAN+rVV10 converged them, and any other method is a single point on those. This sort of step missed our check against measurements. Against 10 barriers from the gas to the dissociation of H₂, CH₄ and NH₃ on elemental metals, derived from experiments, r²SCAN+rVV10 was off by 0.34 eV on average (55% of their mean size), and too low in 9. Of 24 differences over 0.3 eV between those cases, r²SCAN+rVV10 had the right sign in 24, and was off by 0.26 eV (35%) on average. Most of the references are for a rigid face, where ours relaxes. That of H₂ on Ru is on the way in from the gas, where ours is a later saddle. No precursor was checked. RPBE has no dispersion term, so can put a state that dispersion binds, as it does a large adsorbed molecule, far too high. The methods' agreement is therefore also counted without it."}, {"for": ["bare Co(0001)"], "about": "Plane-wave PAW DFT on slabs in the DFT code, with no zero-point terms. A learned potential proposed the structures, r²SCAN+rVV10 converged them, and any other method is a single point on those. This sort of step missed our check against measurements. Against 10 barriers from the gas to the dissociation of H₂, CH₄ and NH₃ on elemental metals, derived from experiments, r²SCAN+rVV10 was off by 0.34 eV on average (55% of their mean size), and too low in 9. Of 24 differences over 0.3 eV between those cases, r²SCAN+rVV10 had the right sign in 24, and was off by 0.26 eV (35%) on average. Most of the references are for a rigid face, where ours relaxes. That of H₂ on Ru is on the way in from the gas, where ours is a later saddle. No precursor was checked. The methods' agreement is therefore also counted without them."}, {"for": ["bare Ge(100), with buckled dimers (p(2×2))", "bare wurtzite ZnO(10-10)"], "about": "Plane-wave PAW DFT on slabs in the DFT code, with no zero-point terms. A learned potential proposed the structures, r²SCAN+rVV10 converged them, and any other method is a single point on those. This sort of step missed our check against measurements. Against 2 measured activation energies of water's and methanol's sticking on Si(001), with zero-point terms added, r²SCAN+rVV10 was off by 0.45 eV on average (123% of their mean size), and too low in each. On the same structures the error was 0.27 eV (74%) in HSE06-D3(BJ), 0.33 eV (92%) in rev-vdW-DF2, 0.15 eV (40%) in RPBE. An apparent activation energy of sticking is only a rough measure of the saddle's energy from the gas. No precursor was checked. RPBE has no dispersion term, so can put a state that dispersion binds, as it does a large adsorbed molecule, far too high. The methods' agreement is therefore also counted without it."}], "members": [{"member": "bare Al(111)", "r²SCAN+rVV10": -0.64, "rev-vdW-DF2": -0.69, "RPBE": 0.2}, {"member": "bare Co(0001)", "r²SCAN+rVV10": -2.12, "rev-vdW-DF2": -1.79, "RPBE": -0.52}, {"member": "bare Ge(100), with buckled dimers (p(2×2))", "note": "In RPBE another of its products lies lower.", "r²SCAN+rVV10": -2.12, "HSE06-D3(BJ)": -2.23, "rev-vdW-DF2": -1.72, "RPBE": -0.95}, {"member": "bare Ir(111)", "r²SCAN+rVV10": -2.32, "rev-vdW-DF2": -1.98, "RPBE": -0.65}, {"member": "bare Mo(110)", "r²SCAN+rVV10": -2.83, "rev-vdW-DF2": -2.52, "RPBE": -1.2}, {"member": "bare Pt(111)", "note": "Its own record lists a doubt.", "r²SCAN+rVV10": -2.69, "rev-vdW-DF2": -2.3, "RPBE": -1.0}, {"member": "bare Rh(111)", "note": "Other bonds changed too, so its value isn't this step's."}, {"member": "bare Ru(0001)", "note": "Its own record lists a doubt.", "r²SCAN+rVV10": -2.55, "rev-vdW-DF2": -2.24, "RPBE": -0.87}, {"member": "bare Ta(110)", "r²SCAN+rVV10": -3.23, "rev-vdW-DF2": -2.67, "RPBE": -1.52}, {"member": "bare TiN(100)", "note": "Its own record lists a doubt. The program warned of one of its states in rev-vdW-DF2 and RPBE.", "rev-vdW-DF2": -0.51, "RPBE": 0.76}, {"member": "bare W(110)", "r²SCAN+rVV10": -3.15, "rev-vdW-DF2": -2.68, "RPBE": -1.38}, {"member": "bare cubic TaN(100), distorted", "note": "Its own record lists a doubt. ", "r²SCAN+rVV10": -2.36, "rev-vdW-DF2": -1.89, "RPBE": -0.56}, {"member": "bare wurtzite ZnO(10-10)", "note": "Its own record lists a doubt.", "r²SCAN+rVV10": -1.85, "HSE06-D3(BJ)": -1.76, "rev-vdW-DF2": -1.55, "RPBE": -0.46}]}]}